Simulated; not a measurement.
{"formula": "Mg3Zn2", "space_group": "P4_2/mnm", "property": "optical response and colour of a metal", "method": {"name": "r²SCAN", "program": "dft", "known_error": "In our tests on 21 metals, its reflectance near 633 nm missed the measured one by 4 percentage points in the median, but by 19 to 28 in copper, TiN and AuAl₂, and in an earlier test by 38 in VN."}, "notes": ["The spectrum is that of independent particles, without local fields or spin–orbit coupling. The free electrons' damping isn't calculated, but taken as 0.1 eV. The transitions between bands are smeared by 0.1 eV, and their lifetimes, which would smooth peaks and dips, are left out.", "A reflectance is a flat surface's at normal incidence, and the colour is that of its mirror reflection in daylight. They and ε are means over polarisations. The film is free-standing and has that mean ε, and the sunlight is AM1.5G. The sphere is far smaller than the wavelength, and a value for a range is a mean over photon energy.", "The lowest plasmon is taken as the first energy at which ε₁ rises through zero with an ε₂ under 2, or under 5 if that zero is sharp. The strongest peak of energy loss can lie far higher. Over 8 eV ε₁ often grazes zero, so the plasmon can be many eV wide, and another zero could have counted. Its energy hasn't been tested against measurement."], "caution": "The crystal's structure or ground state is in some doubt; see the notes after the results.", "values": {"unscreened_plasma_energy_of_free_electrons_eV": 5.88, "polarisation_of_plasmon_and_onset": "none, as they are those of the mean ε", "lowest_plasmon_eV": 11.73, "interband_onset_eV": null, "reflectance_percent": {"450 nm": 84, "550 nm": 84, "633 nm": 83, "650 nm": 83}, "permittivity_at_633_nm": {"ε1": -32, "ε2": 23}, "interband_ε2": {"0.5 eV": 145, "0.75 eV": 72, "1 eV": 59, "1.25 eV": 55, "1.5 eV": 43, "2 eV": 21, "3 eV": 6.0, "5 eV": 1.2}, "plasmonic_quality_−ε1/ε2_at_633_nm": 1.4, "colour_CIELAB": {"L*": 93, "a*": -1, "b*": 0, "C*": 1}, "sunlight_absorbed_by_an_opaque_piece_percent": 17, "daylight_through_a_10_nm_film_percent": 16, "width_of_hyperbolic_range_eV": 0.0, "absorption_of_a_small_sphere_in_water_um2_per_um3": {"400 to 700 nm": 6.4, "700 to 1350 nm": 1.9}, "mean_interband_ε2_from_800_to_2500_nm": 68}, "structure": {"cell": {"a": 7.459, "c": 6.713}, "sites": [["Mg", "4d", 0, 0.5, 0.25], ["Mg", "4f", 0.1457, 0.1457, 0], ["Mg", "4g", 0.2893, 0.7107, 0], ["Zn", "8j", 0.3791, 0.3791, 0.1908]], "relaxed_in": "r²SCAN", "starting_structure": "a guess, made by putting other elements into another crystal's structure, and relaxing or resizing it with learned potentials"}, "ground_state": {"method": "r²SCAN", "program": "dft", "energy_above_hull_meV_per_atom": 3, "magnetic_order": "none"}, "notes_on_the_results": {"notes": ["With the transitions between bands, the lowest plasmon lies at 11.73 eV, where the mean ε₁ rises through zero and ε₂, with the free electrons' part, is 0.30.", "The mean ε₂ of the transitions between bands is already over 1 at 0.3 eV, the lowest energy that is looked at, so no onset is given. A clear window, in which it stays under 1 just above the plasmon, is looked for only where the plasmon lies under 5 eV.", "The absorption of a small sphere of it in water has no strong, clear peak between 0.5 and 5 eV, but rises to 165 μm² per μm³ by 5 eV. The sphere's plasmon needs ε₁ near −3.5 and a small ε₂.", "The remaining notes are on the crystal's structure and ground state.", "Learned potentials relaxed some other structures of this formula and put them higher, and DFT didn't calculate them, so one may still be lower."]}, "run_times": {"this_property": ["r²SCAN single point with independent-particle optics (20 atoms, 160 k-points, 80-point k-mesh for the optics, 221 bands, k·p interpolation between the k-points): 2.6 min on 4 vCPUs (AMD EPYC)."]}}